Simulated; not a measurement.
{"formula": "NaNiO2", "space_group": "C2/m", "property": "the elastic constants, and the bulk, shear and Young's moduli", "method": {"name": "small strains, starting from the crystal as relaxed in vdW-DF-cx", "program": "VASP 6.6.1", "run_in": "vdW-DF-cx", "as_run": ["VASP strained the relaxed crystal, in vdW-DF-cx."], "in_general": "The cell is strained slightly along each independent direction, its atoms are relaxed, and the elastic constants are read from the stresses, in the ground state's own method and magnetic order. The moduli are Hill's means for a dense polycrystal at 0 K. They say how a perfect crystal gives at first, and nothing of when it yields or breaks. Our DFT code, VASP or ABINIT gives the forces and stresses, and our own scripts fit the constants to them. Outside our DFT code they also relax the atoms, and they correct VASP's stress for its cutoff.", "caveats": ["The ground state's runs didn't search the filling of the open d or f shell, so a state of lower energy, perhaps with a gap, may have been missed."]}, "notes": ["VASP strained the relaxed crystal, in vdW-DF-cx."], "structure": {"cell": {"a": 5.389, "b": 2.837, "c": 5.552, "beta": 110.86}, "sites": [["Na", "2a", 0, 0, 0], ["Ni", "2d", 0, 0.5, 0.5], ["O", "4i", 0.2125, 0, 0.6942]], "relaxed_in": "vdW-DF-cx", "starting_structure": "a measured one from the Crystallography Open Database"}, "values": {"bulk_modulus_in_GPa": null, "shear_modulus_in_GPa": null, "Young's_modulus_in_GPa": null}, "notes_on_the_results": {"notes": ["Stiffness: no result. A strained cell's calculation didn't finish."]}, "run_times": {"this_calculation": ["The learned potential PET-OMat, finite-difference Hessian to precondition DFT's relaxation, 8 runs (4 atoms): 9 to 10 s each on 4 vCPUs (AMD EPYC), summing to 73 s.", "VASP, vdW-DF-cx relaxation in a fixed cell for the elastic constants, 4 runs (4 atoms, 26×26×26 k-mesh, spin-polarised): from 2.0 h (3 steps) to 4.2 h (2 steps) on 16 vCPUs, summing to 13 h.", "VASP, vdW-DF-cx relaxation in a fixed cell for the elastic constants, unfinished (4 atoms, 26×26×26 k-mesh, spin-polarised): 1.8 h on 32 vCPUs (AMD EPYC).", "Together these used 270 vCPU-hours."]}}